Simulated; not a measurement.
{"formula": "Ca2Pd2Sn", "space_group": "Fdd2", "property": "optical response and colour of a metal", "method": {"name": "r²SCAN", "program": "dft", "known_error": "In our tests on 21 metals, its reflectance near 633 nm missed the measured one by 4 percentage points in the median, but by 19 to 28 in copper, TiN and AuAl₂, and in an earlier test by 38 in VN."}, "notes": ["The spectrum is that of independent particles, without local fields or spin–orbit coupling. The free electrons' damping isn't calculated, but taken as 0.1 eV. The transitions between bands are smeared by 0.1 eV, and their lifetimes, which would smooth peaks and dips, are left out.", "A reflectance is a flat surface's at normal incidence, and the colour is that of its mirror reflection in daylight. They and ε are means over polarisations. The film is free-standing and has that mean ε, and the sunlight is AM1.5G. The sphere is far smaller than the wavelength, and a value for a range is a mean over photon energy.", "The lowest plasmon is taken as the first energy at which ε₁ rises through zero with an ε₂ under 2, or under 5 if that zero is sharp. The strongest peak of energy loss can lie far higher. Over 8 eV ε₁ often grazes zero, so the plasmon can be many eV wide, and another zero could have counted. Its energy hasn't been tested against measurement."], "values": {"unscreened_plasma_energy_of_free_electrons_eV": 1.72, "least_unscreened_plasma_energy_over_polarisations_eV": 0.99, "polarisation_of_plasmon_and_onset": "along b", "lowest_plasmon_eV": 10.47, "interband_onset_eV": null, "reflectance_percent": {"450 nm": 51, "550 nm": 55, "633 nm": 61, "650 nm": 61}, "permittivity_at_633_nm": {"ε1": -7.0, "ε2": 15}, "interband_ε2": {"0.5 eV": 63, "0.75 eV": 56, "1 eV": 46, "1.25 eV": 35, "1.5 eV": 24, "2 eV": 14, "3 eV": 7.4, "5 eV": 5.4}, "plasmonic_quality_−ε1/ε2_at_633_nm": 0.47, "colour_CIELAB": {"L*": 80, "a*": 2, "b*": 6, "C*": 6}, "sunlight_absorbed_by_an_opaque_piece_percent": 40, "daylight_through_a_10_nm_film_percent": 35, "width_of_hyperbolic_range_eV": 0.0, "absorption_of_a_small_sphere_in_water_um2_per_um3": {"400 to 700 nm": 26, "700 to 1350 nm": 4.7}, "mean_interband_ε2_from_800_to_2500_nm": 45}, "structure": {"cell": {"a": 10.145, "b": 16.155, "c": 5.66}, "sites": [["Ca", "16b", 0.0812, 0.2017, 0], ["Pd", "16b", 0.0825, 0.1248, 0.5104], ["Sn", "8a", 0, 0, 0.2397]], "relaxed_in": "r²SCAN", "starting_structure": "a guess, made by putting other elements into another crystal's structure, and relaxing or resizing it with learned potentials"}, "ground_state": {"method": "r²SCAN", "program": "dft", "energy_above_hull_meV_per_atom": 0, "magnetic_order": "none"}, "notes_on_the_results": {"notes": ["The free electrons' plasma energy is 1.72 eV (1.7 along a, 2.2 along b and 1.0 along c). The plasmon is given for light polarised along b, where the crystal conducts best. That polarisation's ε₁ first rises through zero at 0.17 eV, but with an ε₂ of 84 that is too damped to count as a plasmon. The lowest zero that is sharp, or has little loss, is the plasmon at 10.47 eV.", "Up to 8 eV, the mean ε₂ of the transitions between bands has a local peak of 65 at 0.5 eV. For light polarised along b, the ε₂ of the transitions between bands is already over 1 at 0.3 eV, the lowest energy that is looked at, so no onset is given. A clear window, in which it stays under 1 just above the plasmon, is looked for only where the plasmon lies under 5 eV.", "At 633 nm, by axis, ε is −3.3 + 15i along a, −14 + 13i along b and −4.0 + 17i along c. Depending on the polarisation, it reflects 54% along a, 73% along b and 56% along c, a contrast of 19 points.", "The absorption of a small sphere of it in water has no strong, clear peak between 0.5 and 5 eV, but rises to 76 μm² per μm³ by 5 eV. The sphere's plasmon needs ε₁ near −3.5 and a small ε₂.", "From 3.41 eV to 4.70 eV, ε₁ is negative for one polarisation and positive for another, and that is the widest of several such stretches. But to count as hyperbolic it has to be larger in size than ε₂ in both, and no such range is 0.05 eV wide. Within that stretch it comes nearest at 3.56 eV, where ε is −1.9 + 5.3i along a, −1.4 + 4.6i along b and 1.0 + 6.4i along c."]}, "run_times": {"this_property": ["r²SCAN single point with independent-particle optics (10 atoms, 320 k-points, 160-point k-mesh for the optics, 177 bands, k·p interpolation between the k-points): 2.8 min on 4 vCPUs (AMD EPYC)."]}}